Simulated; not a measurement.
{"formula": "KLi2AgI4", "space_group": "I-42m", "property": "band gap", "method": {"name": "HSE06, without phonons or spin–orbit coupling, but for the values that name the coupling", "program": "dft"}, "notes": ["The change that spin–orbit coupling makes to the gap is from HSE06 made self-consistent with it.", "Coordinates of k are in the reciprocal axes of the conventional cell."], "caution": "The crystal's structure or ground state is in some doubt; see the notes after the results.", "values": {"band_gap_eV": 4.2, "gap_type": "indirect", "valence_top_at": "zone-boundary point k = (0, 0, 1)", "conduction_bottom_at": "Γ", "least_direct_gap_eV": 4.3, "least_direct_gap_at": "Γ", "band_gap_with_spin_orbit_eV": 3.99, "gap_type_with_spin_orbit": "direct, or nearly so", "least_direct_gap_with_spin_orbit_eV": 3.99}, "structure": {"cell": {"a": 7.733, "c": 9.074}, "sites": [["K", "2a", 0, 0, 0], ["Li", "4d", 0, 0.5, 0.25], ["Ag", "2b", 0, 0, 0.5], ["I", "8i", 0.2165, 0.2165, 0.3309]], "relaxed_in": "r²SCAN+rVV10", "starting_structure": "a calculated one from the Alexandria database"}, "ground_state": {"method": "r²SCAN+rVV10", "program": "dft", "energy_above_hull_meV_per_atom": 50, "band_gap_eV": 3.59, "band_gap_with_spin_orbit_eV": 3.49, "magnetic_order": "none"}, "notes_on_the_results": {"notes": ["The remaining notes are on the crystal's structure and ground state.", "The crystal's relaxation moved far from the starting structure."], "on_the_method": {"known_error": "In our tests on ten ionic halides to which it gave 4 to 6 eV, HSE06 was 1.1 to 2.6 eV narrower than the measured band gap."}}, "run_times": {"this_property": ["HSE06 single point with band energies, 2 runs (8 atoms): 8 s (16 k-points, bands at 1 k-point) and 18 s (3×3×3 k-mesh, bands at 4 k-points) on 16 vCPUs.", "HSE06+SOC single point with band energies (8 atoms, 16 k-points, bands at 1 k-point): 67 s on 16 vCPUs (Intel Xeon).", "Together these used 25 vCPU-minutes."]}}